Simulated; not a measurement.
{"formula": "Li4CrNbO6", "space_group": "C2", "property": "effective masses", "method": {"name": "r²SCAN+U without spin–orbit coupling or phonons, as the bare bands' conductivity masses, averaged over each edge's carriers at 300 K", "program": "The DFT code and BoltzTraP2 26.3.1"}, "notes": ["A carrier's mass is the harmonic mean over directions.", "The distance to the next band is the least at one k-point, among the states within 0.1 eV of the edge.", "The moments are held in their order, which a real crystal may have lost at 300 K. Another order, even of nearly the same energy, can halve or double a heavy mass.", "Values are capped at 50 mₑ. A heavier mass is only rough, and the interpolation's noise can make it far too light.", "These masses can depend strongly on the U, and with the same U two codes differed by a quarter in one of our tests. Real carriers in such a crystal may hop as small polarons, which are left out.", "The remaining notes are on the crystal's structure and ground state.", "In our tests on oxides, the gap in r²SCAN with a U missed measured ones by 0.5 eV on average, and was about as often too wide as too narrow.", "r²SCAN+U can choose the wrong magnetic order, or give one to a crystal that really has none."], "caution": "Some of these results are doubtful; see the notes after them.", "structure": {"cell": {"a": 5.104, "b": 8.836, "c": 5.105, "beta": 109.46}, "sites": [["Li", "2a", 0, 0, 0], ["Li", "2a", 0, 0.3176, 0], ["Li", "2a", 0, 0.674, 0], ["Li", "2b", 0, 0.1611, 0.5], ["Cr", "2b", 0, 0.829, 0.5], ["Nb", "2b", 0, 0.4949, 0.5], ["O", "4c", 0.2253, 0.6615, 0.7342], ["O", "4c", 0.2467, 0.486, 0.2705], ["O", "4c", 0.2476, 0.8383, 0.2689]], "relaxed_in": "r²SCAN+U (U = 1 eV on Cr)", "starting_structure": "a calculated one from the Open Quantum Materials Database"}, "values": {"electron_mass_mₑ": 2.5, "electron_masses_by_direction_mₑ": {"along b": 1.4, "at 17° from the normal to the bc plane": 2.9, "at 17° from c": 6.5}, "electron_density_of_states_mass_mₑ": 2.7, "effective_density_of_conduction_states_at_300_K_per_cm3": 1.1e+20, "distance_to_the_next_conduction_band_of_its_spin_eV": 0.14, "hole_mass_mₑ": 44, "hole_masses_by_direction_mₑ": {"at 2° from a": 28, "along b": 35, "at 2° from the normal to the ab plane": "over 50"}, "hole_density_of_states_mass_mₑ": 27, "effective_density_of_valence_states_at_300_K_per_cm3": 3.5e+21, "distance_to_the_next_valence_band_of_its_spin_eV": 0.0}, "ground_state": {"method": "r²SCAN+U", "program": "dft", "energy_above_hull_meV_per_atom": 19, "magnetic_order": "antiferromagnetic", "kind_of_order_is_decided_in_this_method": false}, "notes_on_the_results": {"notes": ["Holes: 28.1 mₑ at 2° from a, 35.4 along b and 280 at 2° from the normal to the ab plane, with a harmonic mean of 44.5. Their density-of-states mass, with all bands and valleys, is 26.9 mₑ. At the edge's own wavevector, the next band of its spin lies 0.14 eV lower. Among the states within 0.1 eV of the edge, that vertical distance falls to zero.", "The magnetic cell is twice as large as the crystal's primitive cell. That folds the bands, so the next band can be the same one, brought from another wavevector.", "The remaining notes are on the crystal's structure and ground state.", "The magnetic order is undecided, since the lowest states are too close to rank with confidence.", "The gap depends on the order: in r²SCAN+U and on the same k-points, another state, with a net moment of 3.0 μB per formula unit, has a gap that is 0.21 eV narrower."], "on_the_method": {"known_error": "We have no test on magnets or on bands as narrow as its holes', whose masses depend strongly on the functional and the U, and whose real carriers often hop as small polarons."}}, "run_times": {"this_property": ["r²SCAN+U single point with band energies, 6 runs (24 atoms, 225 k-points, spin-polarised): from 22 s (bands at 78 k-points) to 2.2 min (bands at 320 k-points) on 16 vCPUs, summing to 7.2 min.", "BoltzTraP2, band interpolation and Boltzmann transport (24 atoms, 16 bands, 414 irreducible k-points): 9 s on 4 vCPUs (AMD EPYC).", "Together these used 1.9 vCPU-hours."]}}